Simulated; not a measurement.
{"formula": "CrNp8S17", "space_group": "C2/m", "property": "electric field gradients and quadrupole couplings", "method": {"name": "r²SCAN", "program": "dft", "known_error": "In our tests on 74 crystals, none a known magnet or with a U, 83 quadrupole couplings lay typically 10% from the measured ones, but small ones can be far off, and in four salts with nearly degenerate d orbitals Fe's Mössbauer splittings were mostly 1.6 to 3 times too large."}, "notes": ["Spin–orbit coupling is left out, which can move the gradients at and beside Np. In our tests it moved some heavy elements' by next to nothing, and Bi's in Bi₂Se₃ by over half.", "The gradients are those of the magnetic state, whose order, uneven filling of the orbitals or slight distortion can give a site a gradient or an asymmetry that the structure's symmetry forbids. An NQR line leaves out the hyperfine field of that order, which would split it.", "The remaining notes are on the crystal's structure and ground state.", "A partly filled 5f shell has several states in r²SCAN, and a calculation can end in one that is up to 0.1 eV per atom above the lowest, with another gap and another ranking of the magnetic orders.", "The ground state's moments on neptunium are the spins alone, without the orbital moments that spin–orbit coupling brings. The real moments on neptunium, and their order, may be quite different, or they may vanish.", "r²SCAN puts the filled 5f levels of neptunium too high and the empty ones too low, which can close a gap, and then makes its magnetic order unreliable.", "r²SCAN can give a metal moments that are too large, or that the real one lacks, and can choose the wrong order."], "caution": "Some of these results are doubtful; see the notes after them.", "values": {"sites": null}, "structure": {"cell": {"a": 13.305, "b": 8.459, "c": 10.419, "beta": 101.45}, "sites": [["Cr", "2a", 0, 0, 0], ["Np", "4i", 0.2105, 0, 0.4563], ["Np", "4i", 0.3201, 0, 0.975], ["Np", "8j", 0.0587, 0.2435, 0.7066], ["S", "2c", 0, 0, 0.5], ["S", "4i", 0.0579, 0, 0.2273], ["S", "4i", 0.2099, 0, 0.7192], ["S", "4i", 0.3047, 0, 0.245], ["S", "4i", 0.4781, 0, 0.8279], ["S", "8j", 0.1276, 0.3011, 0.4679], ["S", "8j", 0.1315, 0.1873, 0.9696]], "relaxed_in": "r²SCAN", "starting_structure": "a guess, made by putting other elements into another crystal's structure, and relaxing or resizing it with learned potentials"}, "ground_state": {"method": "r²SCAN", "program": "dft", "energy_above_hull_meV_per_atom": 2, "magnetic_order": "ferromagnetic", "kind_of_order_is_decided_in_this_method": false}, "notes_on_the_results": {"notes": ["The gradients are for atoms at rest. Vzz is the tensor's principal value of largest size, in 10²¹ V/m², and η its asymmetry. C_Q is the size of eQVzz/h, for ³³S, which has spin 3/2 and Q = −69.4 mb (Stone, IAEA, INDC(NDS)-0833, 2021). A site's number counts its element's sites in the structure's order. None is given as a value, since a gradient at S didn't settle.", "The gradient at S1 didn't settle, since its Vzz of about +1.22 changes by 0.46 on a coarser mesh of k-points.", "At S2, Vzz = +2.34 towards a neighbouring Cr and η = 0.24, so ³³S has C_Q = 3.92 MHz and its NQR line at 1.98 MHz.", "The gradient at S3 didn't settle, since its Vzz of about −0.99 changes by 0.69 on a coarser mesh of k-points.", "The gradient at S4 didn't settle, since its Vzz of about +0.81 changes by 0.33 on a coarser mesh of k-points.", "The gradient at S5 didn't settle, since its Vzz of about +1.39 changes by 1.40 on a coarser mesh of k-points.", "At S6, Vzz = +1.54 at 69° to its shortest bond (to Np) and η = 0.80, so ³³S has C_Q = 2.58 MHz and its NQR line at 1.42 MHz. A coarser mesh of k-points changes it by 11%.", "At S7, Vzz = +3.92 towards a neighbouring Cr and η = 0.37, so ³³S has C_Q = 6.58 MHz and its NQR line at 3.36 MHz. A coarser mesh of k-points changes it by 12%.", "By Löwdin's projections, S2's p orbital along the axis of Vzz holds 1.48 electrons, and the two across it 1.52 each on average; S6's p orbital along the axis of Vzz holds 1.50 electrons, and the two across it 1.51 each on average; S7's p orbital along the axis of Vzz holds 1.49 electrons, and the two across it 1.54 each on average. These counts move charge from anions to cations, so they compare only between sites with like neighbours, and to about 0.03 electron. In our tests an imbalance of under 0.2 electron followed the gradient poorly.", "Vzz at other sites: Cr −2.65, Np1 −7.61, Np2 −9.35, Np3 +8.06. Vzz at Np is unsure, since the f shell may be partly filled, and this calculation can't be relied on for which of its orbitals are filled.", "At another element's site that isn't called unsure, a coarser mesh of k-points may change the gradient by up to a quarter, or by 0.04 × 10²¹ V/m² where it is small.", "The remaining notes are on the crystal's structure and ground state.", "The magnetic order is undecided, since the lowest states are too close to rank with confidence.", "The ground state's bands, in r²SCAN, touch or overlap only slightly, and that functional can close a real gap.", "Spin–orbit coupling takes the ground state's density of states at the Fermi level from 0.11 to 0.00 per eV per atom."]}, "run_times": {"this_property": ["r²SCAN single point with electric field gradients, with its SCF unconverged (26 atoms, 192 k-points, spin-polarised): 13 min on 16 vCPUs (Intel Xeon).", "r²SCAN single point with electric field gradients (26 atoms, 192 k-points, spin-polarised): 26 min on 32 vCPUs (Intel Xeon).", "r²SCAN single point with electric field gradients (26 atoms, 100 k-points, spin-polarised): 26 min on 16 vCPUs (Intel Xeon).", "r²SCAN single point, with its SCF unconverged (26 atoms, 180 k-points, spin-polarised): 13 min on 16 vCPUs (Intel Xeon).", "r²SCAN single point (26 atoms, 180 k-points, spin-polarised): 22 min on 32 vCPUs (Intel Xeon).", "Together these used 40 vCPU-hours."]}}